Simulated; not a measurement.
{"material": "amorphous SiO₂/largely crystalline HfO₂ with an oxide layer of 50% Ho and 50% W", "family": "dipole layers between amorphous silica and largely crystalline hafnia", "design": {"dopant": "W", "codopant": "Ho", "share": 50}, "added_cations_1e14_per_cm2": {"Ho": 3.63, "W": 3.63}, "method": "Learned potentials made this structure. NEP89 quenched the two films, and PET-MAD relaxed them, and then, with every mass set to 25 u, melted the middle of the stack at 5000 K, held it at 3200 K for 4.5 ps, cooled it to 1400 K in 9 ps and then to 100 K, and relaxed it. r²SCAN in our DFT code at 500 eV (PAW, Γ point, dipole correction) then relaxed it for up to 12 steps, towards 0.12 eV/Å. Atoms tagged 0 stayed where the potentials put them, and those tagged 2 moved as one body. The undoped stacks' and crystalline oxides' values were calculated beforehand in our DFT code, with the same PAW files. A threshold shift is the vacuum step of a blank, which is the same stack with a layer of HfO₂, less this stack's. The learned potential is poor for open 4f shells, so it melted Y in place of Ho, and only the DFT relaxation tells the two apart. There Ho is trivalent, with its 4f electrons held in the core, so their levels are left out of the gap.", "check_against_measurements": "This method missed its check: for six elements, differences between mean shifts were 0.32 V off, where 0.25 was allowed and predicting no change gives 0.44. That supports a large change's direction, and not its size. The other quantities are unchecked. No measured shift was compared for Ho. No measured shift was compared for W.", "limits": "There is no silicon channel, gate metal or fixed charge, and the layer was put at the interface by hand. The potentials have no explicit long-range electrostatics. PET-MAD's energies favour large dipoles more than r²SCAN's do, so it probably exaggerates differences between layers. The slab's free faces can set its gap. The melt's height is fixed by an assumed volume for each oxide, which the added thickness mostly repeats.", "note": "This is one small glass. Its step scatters from glass to glass by 0.6 to 1.2 V, depending on the layer, so only the mean of many is a prediction. A state's shares are as our DFT code divides it among the atoms, and another division would give other shares.", "caution": "Some of these results are doubtful; see the notes after them.", "zero_of_the_shifts": "The blank only adds HfO₂ to HfO₂, which should shift nothing, yet its vacuum step lies 0.26 ± 0.05 V from that of the stack with no layer, for an unknown cause. So the zero of these shifts is unsure by about that much, and those from the blank were mostly more negative than the measured ones. This layer's mean shift is negative from the blank and positive from the stack with no layer, so the calculation doesn't show which way it moves a threshold.", "threshold_shift_of_all_cells_V": {"mean": -0.226, "standard_error": 0.082, "cells": 126, "mean_from_the_stack_with_no_layer": 0.037}, "r2SCAN": {"vacuum_step_hafnia_less_silica_eV": -1.025, "slab_gap_eV": 3.215, "highest_filled_state_shares": {"O": 0.95, "Si": 0.0, "Hf": 0.03, "Ho": 0.01, "W": 0.0}, "lowest_empty_state_shares": {"O": 0.39, "Si": 0.01, "Hf": 0.03, "Ho": 0.01, "W": 0.56}, "threshold_shift_V": 0.109, "largest_force_left_eV_per_angstrom": 0.477, "dopants": {"Ho": {"effective_coordination_number": 5.59, "oxygen_bond_angstrom": 2.246, "share_of_its_oxygens_on_Si": 0.19, "share_of_its_oxygens_on_Hf": 0.52}, "W": {"effective_coordination_number": 4.95, "oxygen_bond_angstrom": 1.864, "share_of_its_oxygens_on_Si": 0.25, "share_of_its_oxygens_on_Hf": 0.4}}, "Si_O_Si_bridges": 44, "oxygens_on_one_Si": 8, "O_O_bonds": 0}, "structure_from_the_learned_potentials": {"cell_angstrom": [10.5, 10.5, 30.0], "elements": "O O O O O O O O O O Si O O Si O Si O Si Si Si O O Si O Si Si O O O O O O O O O Si Si Si Si O O O O Si Si Si Si O O O O O O Si O Si Si Si O Si Si O O O Si O O O O O O O O O Hf O O Hf O O O O Hf Hf O Hf Hf O O O O O O O Hf Hf Hf O O O Hf O O O O Hf O O O O O Hf Hf O O O O Hf O O O Hf Hf O O Hf Hf O O O Hf O Hf O O Hf Hf O Hf O Hf O O O O Ho O O W O O O O Ho O O O Ho W Ho O O O O O O O O W W", "tags": "11111101011001100110110011000111111010000000110010101101010001010100000021221212222211112112111112211221111222121222221121212211222221111121221111111111111111111111111111", "positions_angstrom": [[2.142, 5.627, 12.675], [4.751, 6.522, 13.046], [9.637, 10.275, 11.042], [1.466, 0.442, 9.94], [9.93, 4.186, 10.612], [8.942, 2.2, 12.067], [4.453, 9.65, 6.894], [7.566, 0.094, 12.674], [8.537, 1.467, 6.446], [8.899, 6.46, 11.328], [3.664, 5.476, 12.211], [7.376, 3.233, 5.133], [0.946, 4.693, 7.135], [3.907, 2.327, 12.456], [5.83, 10.496, 10.65], [6.876, 3.673, 9.056], [5.668, 2.308, 6.658], [6.01, 0.138, 12.249], [1.846, 1.985, 10.321], [7.638, 4.477, 6.174], [7.448, 4.753, 10.079], [6.964, 2.123, 9.565], [7.037, 1.801, 5.918], [3.736, 7.984, 8.953], [2.765, 0.593, 14.766], [10.474, 10.319, 9.652], [4.227, 7.091, 6.547], [0.634, 2.072, 6.726], [2.06, 8.692, 7.028], [9.57, 6.729, 13.958], [4.193, 3.955, 12.68], [3.938, 5.835, 10.623], [6.011, 1.788, 17.366], [2.434, 9.461, 14.622], [6.302, 8.997, 17.386], [10.15, 5.696, 7.158], [8.38, 6.343, 12.89], [1.544, 3.213, 7.464], [5.978, 0.838, 9.305], [6.539, 0.26, 5.541], [0.088, 8.867, 8.86], [5.784, 6.479, 8.523], [7.687, 3.846, 7.672], [4.573, 2.698, 7.784], [5.736, 7.764, 12.465], [4.765, 6.952, 9.722], [0.469, 8.68, 7.278], [9.09, 5.178, 6.033], [5.699, 7.657, 10.853], [5.279, 3.87, 8.698], [5.311, 9.286, 12.877], [10.352, 9.984, 6.502], [3.343, 2.16, 10.94], [9.076, 0.601, 12.343], [9.738, 0.863, 8.633], [10.138, 3.265, 11.898], [5.798, 6.813, 6.916], [8.961, 5.367, 10.13], [4.536, 1.378, 8.74], [9.944, 0.983, 7.032], [3.575, 8.362, 7.364], [7.232, 7.57, 13.095], [6.461, 5.6, 6.087], [2.889, 1.556, 13.456], [6.073, 9.755, 6.757], [5.326, 1.549, 12.66], [9.519, 5.755, 8.652], [6.605, 8.215, 6.605], [3.15, 3.108, 7.123], [6.627, 10.364, 8.173], [1.504, 2.949, 9.052], [10.481, 7.232, 6.761], [4.748, 1.506, 23.05], [1.676, 6.913, 14.86], [1.246, 8.227, 24.44], [1.243, 9.481, 22.856], [6.46, 10.15, 21.105], [6.494, 5.643, 23.339], [5.146, 2.82, 19.545], [1.248, 6.756, 23.052], [6.494, 4.268, 24.81], [8.242, 9.483, 22.857], [9.995, 5.644, 23.339], [4.747, 2.976, 24.441], [6.825, 3.797, 16.318], [1.209, 4.265, 20.656], [9.886, 1.486, 19.393], [9.928, 5.522, 21.176], [8.245, 6.759, 23.049], [8.818, 10.21, 15.829], [3.762, 4.874, 18.863], [1.248, 4.23, 22.86], [7.804, 7.585, 19.906], [8.69, 10.44, 19.09], [5.064, 0.019, 17.209], [1.251, 9.668, 20.786], [2.989, 1.766, 19.45], [2.997, 1.828, 24.867], [2.995, 4.269, 24.818], [4.359, 0.155, 19.091], [8.377, 4.116, 20.621], [9.99, 1.83, 24.867], [2.997, 7.08, 24.867], [6.528, 4.999, 21.181], [0.079, 4.965, 15.977], [9.775, 6.766, 19.324], [4.991, 7.657, 19.437], [6.495, 9.52, 24.815], [8.246, 1.511, 23.041], [4.745, 6.758, 23.048], [1.315, 0.524, 19.305], [9.993, 0.393, 23.34], [4.657, 4.324, 20.716], [6.494, 7.077, 24.866], [9.995, 7.079, 24.865], [4.751, 9.482, 22.854], [4.742, 4.231, 22.858], [2.995, 0.394, 23.339], [3.078, 0.247, 21.242], [8.244, 2.69, 19.189], [1.244, 1.506, 23.056], [4.632, 9.402, 20.633], [4.747, 8.227, 24.439], [10.28, 8.339, 20.466], [2.996, 9.52, 24.808], [8.245, 2.977, 24.436], [6.732, 7.163, 18.131], [2.654, 6.772, 17.212], [8.245, 4.235, 22.854], [6.5, 1.826, 24.864], [8.244, 8.228, 24.44], [9.994, 4.271, 24.811], [6.498, 0.391, 23.339], [3.023, 5.636, 21.161], [8.841, 7.35, 17.637], [3.11, 6.749, 19.244], [8.33, 9.396, 20.654], [1.306, 3.139, 18.928], [1.245, 2.979, 24.444], [2.172, 4.166, 14.869], [2.996, 5.641, 23.344], [9.99, 9.521, 24.812], [2.718, 8.345, 20.413], [4.17, 0.643, 15.526], [9.972, 0.263, 21.251], [6.042, 5.168, 14.83], [2.927, 3.06, 20.972], [6.859, 6.736, 16.053], [5.364, 3.525, 17.64], [1.158, 5.889, 19.202], [10.11, 2.972, 20.907], [3.283, 9.245, 17.11], [8.889, 5.04, 18.895], [8.801, 3.666, 17.109], [3.542, 2.512, 17.644], [6.199, 5.068, 18.389], [0.52, 8.707, 16.623], [8.678, 8.002, 15.634], [9.963, 1.038, 15.504], [2.25, 4.322, 17.176], [0.957, 2.412, 11.596], [1.375, 1.116, 15.5], [10.035, 0.401, 13.632], [4.412, 4.414, 16.308], [9.102, 2.49, 15.057], [7.576, 5.034, 13.323], [9.991, 1.731, 17.293], [10.383, 4.208, 13.203], [0.931, 5.275, 14.33], [2.125, 8.291, 16.106]]}, "structure_after_r2SCAN": {"cell_angstrom": [10.5, 10.5, 30.0], "elements": "O O O O O O O O O O Si O O Si O Si O Si Si Si O O Si O Si Si O O O O O O O O O Si Si Si Si O O O O Si Si Si Si O O O O O O Si O Si Si Si O Si Si O O O Si O O O O O O O O O Hf O O Hf O O O O Hf Hf O Hf Hf O O O O O O O Hf Hf Hf O O O Hf O O O O Hf O O O O O Hf Hf O O O O Hf O O O Hf Hf O O Hf Hf O O O Hf O Hf O O Hf Hf O Hf O Hf O O O O Ho O O W O O O O Ho O O O Ho W Ho O O O O O O O O W W", "tags": "11111101011001100110110011000111111010000000110010101101010001010100000021221212222211112112111112211221111222121222221121212211222221111121221111111111111111111111111111", "positions_angstrom": [[2.086, 5.721, 12.501], [4.688, 6.568, 12.983], [9.594, 10.242, 10.999], [1.459, 0.443, 9.951], [9.901, 4.18, 10.555], [8.925, 2.189, 11.968], [4.453, 9.65, 6.894], [7.598, 0.087, 12.716], [8.537, 1.467, 6.446], [8.897, 6.527, 11.239], [3.619, 5.51, 12.131], [7.376, 3.233, 5.133], [0.946, 4.693, 7.135], [3.946, 2.363, 12.379], [5.874, 10.495, 10.654], [6.876, 3.673, 9.056], [5.668, 2.308, 6.658], [6.043, 0.174, 12.246], [1.846, 1.99, 10.316], [7.638, 4.477, 6.174], [7.429, 4.77, 10.067], [6.962, 2.123, 9.556], [7.037, 1.801, 5.918], [3.736, 7.984, 8.953], [2.805, 0.607, 14.659], [10.472, 10.314, 9.644], [4.227, 7.091, 6.547], [0.634, 2.072, 6.726], [2.06, 8.692, 7.028], [9.485, 6.748, 13.874], [4.185, 4.001, 12.616], [3.954, 5.82, 10.556], [6.191, 1.708, 17.052], [2.336, 9.52, 14.633], [6.615, 8.938, 16.779], [10.15, 5.696, 7.158], [8.358, 6.341, 12.78], [1.544, 3.213, 7.464], [5.978, 0.838, 9.305], [6.539, 0.26, 5.541], [0.088, 8.867, 8.86], [5.784, 6.479, 8.523], [7.687, 3.846, 7.672], [4.573, 2.698, 7.784], [5.686, 7.797, 12.426], [4.765, 6.958, 9.701], [0.469, 8.68, 7.278], [9.09, 5.178, 6.033], [5.674, 7.697, 10.824], [5.279, 3.87, 8.698], [5.322, 9.326, 12.883], [10.352, 9.984, 6.502], [3.358, 2.2, 10.876], [9.098, 0.608, 12.289], [9.738, 0.863, 8.633], [10.114, 3.27, 11.843], [5.798, 6.813, 6.916], [8.943, 5.376, 10.104], [4.536, 1.378, 8.74], [9.944, 0.983, 7.032], [3.575, 8.362, 7.364], [7.184, 7.564, 13.05], [6.461, 5.6, 6.087], [2.937, 1.531, 13.322], [6.073, 9.755, 6.757], [5.39, 1.62, 12.594], [9.519, 5.755, 8.652], [6.605, 8.215, 6.605], [3.15, 3.108, 7.123], [6.627, 10.364, 8.173], [1.504, 2.949, 9.052], [10.481, 7.232, 6.761], [4.997, 1.689, 22.622], [1.51, 7.083, 14.684], [1.495, 8.41, 24.012], [1.492, 9.664, 22.428], [6.684, 10.257, 20.674], [6.744, 5.826, 22.911], [5.28, 2.782, 19.236], [1.497, 6.939, 22.624], [6.743, 4.451, 24.382], [8.491, 9.666, 22.429], [10.245, 5.828, 22.911], [4.997, 3.159, 24.013], [6.912, 3.781, 16.036], [1.46, 4.422, 20.27], [10.172, 1.72, 19.102], [10.197, 5.738, 20.694], [8.494, 6.942, 22.621], [9.115, 10.233, 15.772], [3.838, 4.882, 18.514], [1.498, 4.413, 22.432], [8.093, 7.835, 19.379], [8.874, 10.743, 18.732], [5.3, -0.092, 16.867], [1.484, 9.74, 20.354], [3.228, 1.82, 19.188], [3.247, 2.011, 24.439], [3.244, 4.452, 24.39], [4.601, 0.139, 18.709], [8.632, 4.443, 20.231], [10.24, 2.013, 24.439], [3.247, 7.263, 24.439], [6.764, 5.234, 20.788], [0.141, 4.989, 15.842], [10.072, 7.065, 18.633], [5.254, 7.645, 19.012], [6.744, 9.703, 24.387], [8.495, 1.694, 22.613], [4.995, 6.941, 22.62], [1.54, 0.61, 18.916], [10.242, 0.576, 22.912], [4.917, 4.45, 20.259], [6.744, 7.26, 24.438], [10.245, 7.262, 24.437], [5.001, 9.666, 22.426], [4.992, 4.414, 22.43], [3.244, 0.577, 22.911], [3.336, 0.342, 20.826], [8.529, 2.994, 18.838], [1.494, 1.689, 22.628], [4.883, 9.44, 20.254], [4.996, 8.41, 24.011], [10.492, 8.496, 19.965], [3.245, 9.704, 24.38], [8.495, 3.16, 24.008], [6.986, 6.977, 17.849], [2.99, 6.595, 16.713], [8.495, 4.418, 22.426], [6.749, 2.01, 24.436], [8.494, 8.411, 24.012], [10.243, 4.454, 24.383], [6.747, 0.574, 22.911], [3.289, 5.804, 20.73], [8.983, 7.489, 17.002], [3.321, 6.824, 18.809], [8.576, 9.592, 20.214], [1.499, 3.174, 18.647], [1.495, 3.162, 24.016], [2.212, 4.36, 14.645], [3.246, 5.824, 22.916], [10.24, 9.704, 24.384], [2.966, 8.427, 19.981], [4.27, 0.576, 15.302], [10.25, 0.416, 20.845], [6.014, 5.06, 14.56], [3.16, 3.206, 20.642], [6.787, 6.557, 15.834], [5.491, 3.402, 17.313], [1.367, 5.948, 18.707], [10.325, 3.195, 20.586], [3.622, 9.031, 16.868], [8.798, 5.475, 18.444], [8.894, 3.826, 16.81], [3.696, 2.466, 17.332], [6.256, 4.931, 18.2], [0.97, 8.385, 17.183], [8.177, 8.246, 15.26], [10.081, 1.148, 15.34], [2.396, 4.275, 16.886], [0.958, 2.44, 11.58], [1.498, 1.298, 15.374], [10.15, 0.441, 13.497], [4.511, 4.267, 15.983], [9.073, 2.5, 14.846], [7.548, 5.005, 13.057], [10.18, 1.987, 17.029], [10.346, 4.246, 13.116], [0.872, 5.399, 14.188], [2.271, 8.201, 16.029]]}, "notes_on_the_results": {"known_limit": "Where our DFT code holds a lanthanide's 4f shell in the core, it uses pslibrary's PAW files with an added f projector. That projector was set by agreement with VASP, so a repeat in VASP isn't wholly independent. "}, "run_times": ["melt and quench of 2 cells with the learned potential PET-MAD, 64 runs (170 atoms): 2,266 to 6,085 s each on 4 vCPUs (AMD EPYC, Intel Xeon).", "r²SCAN relaxation in our DFT code, 127 runs (170 atoms): 151 to 2,371 s each on 16 vCPUs (AMD EPYC, Intel Xeon).", "HSE06 single point in our DFT code, 4 runs (170 atoms): 523 to 592 s each on 16 vCPUs (AMD EPYC)."]}